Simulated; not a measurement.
{"formula": "HfCoRuGa", "space_group": "F-43m", "property": "band gap", "method": {"name": "HSE06, without phonons or spin–orbit coupling, but for the values that name the coupling", "program": "dft", "known_error": "In our tests on eight compounds of Cr, Fe, Co or Ni without moments, HSE06's gap was always wider than the measured one, by 0.5 to 2.3 eV, about as much as it lay above plain r²SCAN's."}, "notes": ["In our tests on eight semiconductors of Ru or Ir, HSE06's gaps were 0.3 eV wider than measured on average, and r²SCAN's were the nearer in six.", "The change that spin–orbit coupling makes to the gap is from HSE06 made self-consistent with it.", "The remaining notes are on the crystal's structure and ground state.", "r²SCAN puts the magnetic metals Cr, Fe and Co too low in energy beside many of their compounds, so one that has been made can seem unstable, most of all where that element is among its competing phases."], "caution": "Some of these results are doubtful; see the notes after them.", "values": {"band_gap_eV": 0.16, "gap_type": "direct", "valence_top_at": "Γ", "conduction_bottom_at": "Γ", "least_direct_gap_eV": 0.16, "band_gap_with_spin_orbit_eV": 0.15, "least_direct_gap_with_spin_orbit_eV": 0.15}, "structure": {"cell": {"a": 6.11}, "sites": [["Hf", "4a", 0, 0, 0], ["Co", "4c", 0.25, 0.25, 0.25], ["Ru", "4d", 0.75, 0.75, 0.75], ["Ga", "4b", 0.5, 0.5, 0.5]], "relaxed_in": "r²SCAN", "starting_structure": "a calculated one from the Open Quantum Materials Database"}, "ground_state": {"method": "r²SCAN", "program": "dft", "energy_above_hull_meV_per_atom": 18, "band_gap_eV": 0.0, "band_gap_with_spin_orbit_eV": 0.0, "magnetic_order": "none"}, "notes_on_the_results": {"notes": ["In so narrow a gap the coupling may have inverted the bands, which this calculation doesn't check."]}, "run_times": {"this_property": ["HSE06 single point with band energies, 4 runs (4 atoms, 7×7×7 k-mesh): from 15 s (bands at 2 k-points) to 21 s (bands at 4 k-points) on 16 vCPUs (AMD EPYC), summing to 71 s.", "HSE06+SOC single point with band energies, 4 runs (4 atoms, 7×7×7 k-mesh): from 2.8 min (bands at 2 k-points) to 3.5 min (bands at 1 k-point) on 16 vCPUs (AMD EPYC), summing to 12 min.", "Together these used 3.6 vCPU-hours."]}}